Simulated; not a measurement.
{"fragment": "F", "formula": "F", "covered_by": "O*, 12 in the cell, or 11.8 a nm²", "face": "Ru(0001)", "about": "Part of a network of reactions for the thermal atomic layer deposition of Ru on itself. The slab was cut from the crystal at rev-vdW-DF2's lattice (a = 2.711, c = 4.276 Å), and is 6.4 Å thick, with its lowest 50% of atoms held. In rev-vdW-DF2's tests of this slab with Cl, CO and an adatom, a finer k-mesh than the energies' moved an energy of adsorption by up to 0.01 eV (0.5%), a wider cell (where the site was the same) by 0.01 eV (0.6%), and more held layers by 0.07 eV (3.3%), where the percentages are of those energies' mean size.", "method": "Plane-wave PAW DFT in our DFT code. rev-vdW-DF2 made the structures and vibrations, from starts that learned potentials proposed, and r²SCAN+rVV10, optB88-vdW and RPBE are single points on those structures. optB88-vdW is close kin to rev-vdW-DF2, so their agreement shows little. RPBE has no dispersion, so it binds large fragments too weakly, to the slab and to each other. A star marks what is adsorbed. Energies are electronic, with no zero-point energy unless they say so. PET-MAD ran with D3 dispersion. The slab is Ru64, with its lowest 32 atoms held, in a cell of 1.02 nm² by 22.5 Å, with a dipole correction. Its k-mesh is 2×2 shifted for structures and 3×3 shifted for energies, which are extrapolated from a Gaussian smearing of 0.2 eV. Each energy had a search for lower electronic states. rev-vdW-DF2's also tested for a magnet, and the other methods have spin only where it found one. In a bond or a structure the slab's atoms are marked (s) and the layer's (l), and z is from the slab's highest atom under the layer alone. Atoms count as bonded within 1.22 times the sum of their covalent radii plus 0.1 Å, and hollows of different stacking aren't told apart. Wavenumbers are with the slab held still, so by the reduced mass the stretch of a bond to one of its atoms is too low, by up to about half where that atom is much the lighter. The layer is held still too, so the stretch of a heavy atom's bond to one of its light atoms can be several times too low. The layer's copies are spectators, and whatever the equation names is added to them. Every structure has that same count, which stay whole on the slab but are arranged anew, and its energy is taken against the layer alone, as its own search arranged it, which needn't be the lowest way. What is added can squeeze the spectators into the rest of a small cell, which can cost more than on a wide face at this coverage. Only a metal atom that is added, bare or in a complex, may bond to spectators, and not if one of its ligands is their like. Any other bond to one counts as another species, and so as another step. Whether such a layer would form, or last at a process's temperature, isn't tested here.", "the_layer_alone_in_rev-vdW-DF2": {"copies_by_their_bonds": {"O to 3 Ru": 12}}, "known_errors": ["Against 9 binding energies of H, O and small molecules on Ru, Rh and Ir, derived from measurements, the mean absolute error was 0.33 eV (29% of the mean size) in rev-vdW-DF2, 0.49 (43%) in r²SCAN+rVV10, 0.33 (29%) in optB88-vdW and 0.29 (25%) in RPBE. In rev-vdW-DF2, all of them were too strong. RPBE's error is mostly that of NH₃ and two alkanes, which it binds too weakly or not at all. In rev-vdW-DF2, 7 differences between them of over 0.2 eV (0.61 on average) were 25% off, and 100% had the right sign. So rev-vdW-DF2 missed our pass mark (0.2 eV and 25%, with differences under 50% off and 85% right in sign). Trends between faces are barely tested. No measured case had a halogen, a precursor or a large ligand, or was on Mo or a compound.", "That check is of clean faces. Among spectators only two values were checked, water's binding among O on Ru and CO's barrier to burning among O on Rh (with 0.44 of a layer, against the measured 0.5), and the mean absolute error was 0.18 eV (20% of the mean size) in rev-vdW-DF2, 0.33 (37%) in r²SCAN+rVV10, 0.18 (21%) in optB88-vdW and 0.27 (30%) in RPBE. These are too few for a pass.", "A lower arrangement may exist. A fragment that is no step's reactant has seldom had such a start.", "Of 161 random states and tops on covered faces, a search twice as long from another seed found one lower by over 0.1 eV for 29 (18%), by 1.12 eV at most, and only a higher one for 25. It found one for 1 of the 2 that had none.", "In 14 random cases with no spin in the narrower cells, VASP's r²SCAN+rVV10 gave the saddles' heights over their two ends within 0.008 eV of this program's on average (1.0% of their mean size), and 0.04 eV at worst."], "search": "The learned potential PET-MAD relaxed 56 starts, and then 32 changes to the lowest. Another learned potential relaxed the lowest again. DFT relaxed 6 of the proposed structures.", "reaction": "F(g) → F*", "its_energy_eV": {"covered": {"rev-vdW-DF2": -3.49, "r²SCAN+rVV10": -3.38, "optB88-vdW": -3.47, "RPBE": -2.99, "range": "0.50 eV, 15% of their mean size (0.11 eV without RPBE)", "signs": "agree"}, "clean": {"rev-vdW-DF2": -4.28, "r²SCAN+rVV10": -4.22, "optB88-vdW": -4.25, "RPBE": -3.74}}, "rise_from_the_clean_face_eV": {"rev-vdW-DF2": 0.79, "r²SCAN+rVV10": 0.84, "optB88-vdW": 0.78, "RPBE": 0.75, "range": "0.09 eV, 11% of their mean size (0.06 eV without RPBE)", "signs": "agree"}, "in_rev-vdW-DF2": {"bonded": "F to 1 Ru", "bonded_on_the_clean_face": "F to 3 Ru", "bonds_to_the_slab_Å": {"F1–Ru(s)": [1.93]}, "bader_charge_e": -0.57, "work_function_eV": {"the_layer_alone": 6.48, "with_it": 6.83}, "wavenumbers_cm-1": "135 140 509", "to_the_nearest_spectators_Å": ["F1–O(l) 3.02", "F1–O(l) 3.05", "F1–O(l) 3.07"], "structure_Å": "F1 0.00 0.00 1.81; Ru(s) 0.02 0.00 -0.12; O(l) -2.60 -1.41 1.17; O(l) 0.00 2.98 1.18; O(l) 2.61 -1.50 1.19"}, "run_times": ["a search for a fragment's layers with the learned potential PET-MAD (82 atoms): 707 s on 16 vCPUs (AMD EPYC).", "anneals by molecular dynamics, and relaxations with a learned potential, and not DFT (76 atoms): 113 s on one shared H100.", "relaxations with a learned potential, and not DFT, 2 runs (76 to 77 atoms): 1 s each on one shared H100.", "rev-vdW-DF2 relaxation of a slab in our DFT code, 10 runs (76 to 77 atoms): 34 to 100 s each on 16 vCPUs (AMD EPYC, Intel Xeon).", "rev-vdW-DF2 single point on a slab in our DFT code, with a search for lower electronic states, 4 runs (76 to 77 atoms): 17 to 516 s each on 16 vCPUs (AMD EPYC, Intel Xeon).", "a search for a fragment's poses with the learned potential PET-MAD (65 atoms): 40 s on 16 vCPUs (AMD EPYC).", "a search for a fragment's poses among spectators with the learned potential PET-MAD (77 atoms): 108 s on 16 vCPUs (AMD EPYC).", "r²SCAN+rVV10 single point on a slab in our DFT code, with a search for lower electronic states, 2 runs (76 to 77 atoms): 132 to 307 s each on 16 vCPUs (AMD EPYC, Intel Xeon).", "optB88-vdW single point on a slab in our DFT code, with a search for lower electronic states, 2 runs (76 to 77 atoms): 44 to 61 s each on 16 vCPUs (AMD EPYC, Intel Xeon).", "RPBE single point on a slab in our DFT code, with a search for lower electronic states, 2 runs (76 to 77 atoms): 33 to 73 s each on 16 vCPUs (AMD EPYC, Intel Xeon).", "rev-vdW-DF2 force constants of an adsorbate by finite differences in our DFT code (77 atoms): 94 s on 16 vCPUs (AMD EPYC)."]}